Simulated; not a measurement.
{"formula": "FeTiTaO6", "space_group": "P4_2nm", "property": "effective masses", "method": {"name": "r²SCAN+U without spin–orbit coupling or phonons, as the bare bands' conductivity masses, averaged over each edge's carriers at 300 K", "program": "The DFT code and BoltzTraP2 26.3.1"}, "notes": ["A carrier's mass is the harmonic mean over directions.", "The distance to the next band is the least at one k-point, among the states within 0.1 eV of the edge.", "The moments are held in their order, which a real crystal may have lost at 300 K. Another order, even of nearly the same energy, can halve or double a heavy mass.", "These masses can depend strongly on the U, and with the same U two codes differed by a quarter in one of our tests. Real carriers in such a crystal may hop as small polarons, which are left out.", "The remaining notes are on the crystal's structure and ground state.", "In our tests on oxides, the gap in r²SCAN with a U missed measured ones by 0.5 eV on average, and was about as often too wide as too narrow.", "r²SCAN+U can choose the wrong magnetic order, or give one to a crystal that really has none."], "caution": "Some of these results are doubtful; see the notes after them.", "values": {"electron_mass_mₑ": 6.1, "electron_masses_by_direction_mₑ": {"in the ab plane": 8.8, "along c": 3.8}, "electron_density_of_states_mass_mₑ": 12, "effective_density_of_conduction_states_at_300_K_per_cm3": 1.1e+21, "distance_to_the_next_conduction_band_of_its_spin_eV": 0.0, "hole_mass_mₑ": 2.0, "hole_masses_by_direction_mₑ": {"in the ab plane": 1.8, "along c": 2.6}, "hole_density_of_states_mass_mₑ": 2.0, "effective_density_of_valence_states_at_300_K_per_cm3": 7.1e+19, "distance_to_the_next_valence_band_of_its_spin_eV": 0.18}, "structure": {"cell": {"a": 4.654, "c": 9.057}, "sites": [["Fe", "2a", 0, 0, 0], ["Ti", "2a", 0, 0, 0.3319], ["Ta", "2a", 0, 0, 0.6661], ["O", "4c", 0.1928, 0.1928, 0.4977], ["O", "4c", 0.1971, 0.1971, 0.1698], ["O", "4c", 0.2004, 0.2004, 0.8282]], "relaxed_in": "r²SCAN+U (U = 2.5 eV on Fe and 1.4 eV on Ti)", "starting_structure": "a calculated one from the Materials Project"}, "ground_state": {"method": "r²SCAN+U", "program": "dft", "energy_above_hull_meV_per_atom": 14, "magnetic_order": "antiferromagnetic"}, "notes_on_the_results": {"notes": ["Two bands of one spin meet at the conduction bottom.", "The magnetic cell is twice as large as the crystal's primitive cell. That folds the bands, so the next band can be the same one, brought from another wavevector."], "on_the_method": {"known_error": "We have no test on magnets or on bands as narrow as its electrons', whose masses depend strongly on the functional and the U, and whose real carriers often hop as small polarons."}}, "run_times": {"this_property": ["r²SCAN+U single point with band energies, 9 runs (36 atoms, 96 k-points, spin-polarised): from 65 s (bands at 1 k-point) to 5.1 min (bands at 293 k-points) on 16 vCPUs (AMD EPYC), summing to 29 min.", "BoltzTraP2, band interpolation and Boltzmann transport (36 atoms, 26 bands, 582 irreducible k-points): 39 s on 4 vCPUs (AMD EPYC).", "Together these used 7.8 vCPU-hours."]}}